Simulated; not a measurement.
{"material": "amorphous Hf₂Sc₂O₇ on GaN", "family": "amorphous insulators on GaN and silicon carbide", "design": {"channel": "GaN", "host": "Hf", "guest": "Sc", "share": 0.5, "nitrogen": 0}, "what": "one periodic stack of amorphous Hf₂Sc₂O₇ and GaN(0001), with two interfaces", "formula": "Ga120Hf20Sc20H18N120O79", "method": "Quenched from the melt with the learned potential PET-MAD, and partly relaxed in r²SCAN with the channel's inner planes held. The barriers use this stack's line-up, HSE06 edges for the channel, and dielectric-dependent PBE0 edges for the vibrating glass. The channel is two mirrored halves, whose backs are capped with hydrogen and face each other across a gap.", "check_against_measurements": {"summary": "Barriers for holes were compared with 18 photoemission values from three groups, mostly of simple oxides on GaN. A change of insulator within one group's values was 0.63 eV off, against 1.03 eV for predicting no change, but among the metal oxides alone it was hardly better than predicting no change. Barriers for electrons failed the same check (1.6 eV off, no better than no change), and oxynitrides, the interface's own dipole and the other properties are unchecked.", "properties": {"barrier for holes": {"bar": "missed, with an error in a change of 0.63 eV, where 0.5 was allowed and predicting no change gives 1.03", "least_change_taken_as_resolved": "0.65 eV"}}, "failed": {"barrier for electrons": "an error in a change of 1.63 eV, against a bar of 0.50 and 1.60 for predicting no change"}}, "known_limit": "Against 12 measured cases on GaN and SiC, ten of this method's conduction edges were within about 0.8 eV, as often high as low. MgO's was about 3 eV too low, and that of an oxide of Al and Ti 1.5 eV too high. So a change in the barrier for electrons between insulators was no better than predicting none.", "caveats": ["By our own rule, a cell is partly crystallised if its cations' strongest Bragg peak is over half a perfect crystal's. Glassy ones have 0.15 to 0.4 of it, and some lie between.", "The hybrid's gaps of these glasses can miss those of real films by about 2 eV either way. Silica's is 9.9 eV against a measured 8.9 (Afanas'ev and Stesmans, 2000), and MgO's barriers on GaN are 2.3 eV for holes and 0.1 for electrons, against a measured 1.2 and 2.8 (Supardan and colleagues, 2019)."], "against_photoemission": "This very pair wasn't compared. In the check's HfO₂ on GaN, the barrier for holes is 0.31 eV above the median of 2 series of measurements (whose values span 1.3 eV). This design may miss by another amount.", "quench_ps": 13.8, "partly_crystallised": false, "strongest_bragg_peak_of_the_cations": 0.354, "barriers_ev": {"electrons": 1.965, "holes": 0.959}, "r2scan_gap_at_one_k_point_ev": 2.375, "largest_force_left_ev_angstrom": 1.452, "structure_from_learned_potential": {"lattice_angstrom": [[9.567, 5.524, 0.0], [-9.567, 5.524, 0.0], [0.0, 0.0, 46.824]], "sites_fractional": [["Ga", 0.9939, 0.4979, 0.6011], ["Ga", 0.1652, 0.8361, 0.5988], ["Ga", 0.9971, 0.9943, 0.6013], ["Ga", 0.1645, 0.3301, 0.5918], ["Ga", 0.3297, 0.6634, 0.5983], ["Ga", 0.3348, 0.1669, 0.599], ["Ga", 0.5027, 0.5009, 0.5953], ["Ga", 0.6622, 0.8256, 0.6002], ["Ga", 0.4997, 0.9968, 0.601], ["Ga", 0.665, 0.3332, 0.5975], ["Ga", 0.8384, 0.6669, 0.6006], ["Ga", 0.827, 0.1569, 0.6007], ["N", 0.1621, 0.6639, 0.5865], ["N", 0.3363, 0.0012, 0.5856], ["N", 0.1638, 0.1623, 0.5857], ["N", 0.3308, 0.4981, 0.5842], ["N", 0.4983, 0.8293, 0.5855], ["N", 0.498, 0.3314, 0.5841], ["N", 0.6719, 0.6676, 0.585], ["N", 0.8306, 0.9942, 0.5868], ["N", 0.6652, 0.1636, 0.5859], ["N", 0.8319, 0.4991, 0.5849], ["N", 0.0007, 0.8345, 0.5848], ["N", 0.9951, 0.3287, 0.5868], ["Ga", 0.1655, 0.6664, 0.5443], ["Ga", 0.3343, 0.9999, 0.544], ["Ga", 0.166, 0.1636, 0.5432], ["Ga", 0.3342, 0.5014, 0.5423], ["Ga", 0.5006, 0.8337, 0.544], ["Ga", 0.4999, 0.3324, 0.543], ["Ga", 0.6692, 0.6684, 0.5436], ["Ga", 0.8332, 0.999, 0.5446], ["Ga", 0.6659, 0.1656, 0.5441], ["Ga", 0.8332, 0.5008, 0.5438], ["Ga", 0.9998, 0.8333, 0.5438], ["Ga", 0.997, 0.3329, 0.5436], ["N", 0.0, 0.5, 0.5301], ["N", 0.1667, 0.8333, 0.5301], ["N", 0.0, 0.0, 0.5301], ["N", 0.1667, 0.3333, 0.5301], ["N", 0.3333, 0.6667, 0.5301], ["N", 0.3333, 0.1667, 0.5301], ["N", 0.5, 0.5, 0.5301], ["N", 0.6667, 0.8333, 0.5301], ["N", 0.5, 0.0, 0.5301], ["N", 0.6667, 0.3333, 0.5301], ["N", 0.8333, 0.6667, 0.5301], ["N", 0.8333, 0.1667, 0.5301], ["Ga", 0.0, 0.5, 0.4883], ["Ga", 0.1667, 0.8333, 0.4883], ["Ga", 0.0, 0.0, 0.4883], ["Ga", 0.1667, 0.3333, 0.4883], ["Ga", 0.3333, 0.6667, 0.4883], ["Ga", 0.3333, 0.1667, 0.4883], ["Ga", 0.5, 0.5, 0.4883], ["Ga", 0.6667, 0.8333, 0.4883], ["Ga", 0.5, 0.0, 0.4883], ["Ga", 0.6667, 0.3333, 0.4883], ["Ga", 0.8333, 0.6667, 0.4883], ["Ga", 0.8333, 0.1667, 0.4883], ["N", 0.1667, 0.6667, 0.4746], ["N", 0.3333, 1.0, 0.4746], ["N", 0.1667, 0.1667, 0.4746], ["N", 0.3333, 0.5, 0.4746], ["N", 0.5, 0.8333, 0.4746], ["N", 0.5, 0.3333, 0.4746], ["N", 0.6667, 0.6667, 0.4746], ["N", 0.8333, 1.0, 0.4746], ["N", 0.6667, 0.1667, 0.4746], ["N", 0.8333, 0.5, 0.4746], ["N", 0.0, 0.8333, 0.4746], ["N", 1.0, 0.3333, 0.4746], ["Ga", 0.1667, 0.6667, 0.4328], ["Ga", 0.3333, 1.0, 0.4328], ["Ga", 0.1667, 0.1667, 0.4328], ["Ga", 0.3333, 0.5, 0.4328], ["Ga", 0.5, 0.8333, 0.4328], ["Ga", 0.5, 0.3333, 0.4328], ["Ga", 0.6667, 0.6667, 0.4328], ["Ga", 0.8333, 1.0, 0.4328], ["Ga", 0.6667, 0.1667, 0.4328], ["Ga", 0.8333, 0.5, 0.4328], ["Ga", 0.0, 0.8333, 0.4328], ["Ga", 1.0, 0.3333, 0.4328], ["N", 0.0, 0.5, 0.4191], ["N", 0.1667, 0.8333, 0.4191], ["N", 0.0, 0.0, 0.4191], ["N", 0.1667, 0.3333, 0.4191], ["N", 0.3333, 0.6667, 0.4191], ["N", 0.3333, 0.1667, 0.4191], ["N", 0.5, 0.5, 0.4191], ["N", 0.6667, 0.8333, 0.4191], ["N", 0.5, 0.0, 0.4191], ["N", 0.6667, 0.3333, 0.4191], ["N", 0.8333, 0.6667, 0.4191], ["N", 0.8333, 0.1667, 0.4191], ["Ga", 0.0, 0.5, 0.3773], ["Ga", 0.1667, 0.8333, 0.3773], ["Ga", 0.0, 0.0, 0.3773], ["Ga", 0.1667, 0.3333, 0.3773], ["Ga", 0.3333, 0.6667, 0.3773], ["Ga", 0.3333, 0.1667, 0.3773], ["Ga", 0.5, 0.5, 0.3773], ["Ga", 0.6667, 0.8333, 0.3773], ["Ga", 0.5, 0.0, 0.3773], ["Ga", 0.6667, 0.3333, 0.3773], ["Ga", 0.8333, 0.6667, 0.3773], ["Ga", 0.8333, 0.1667, 0.3773], ["N", 0.1667, 0.6667, 0.3637], ["N", 0.3333, 1.0, 0.3637], ["N", 0.1667, 0.1667, 0.3637], ["N", 0.3333, 0.5, 0.3637], ["N", 0.5, 0.8333, 0.3637], ["N", 0.5, 0.3333, 0.3637], ["N", 0.6667, 0.6667, 0.3637], ["N", 0.8333, 1.0, 0.3637], ["N", 0.6667, 0.1667, 0.3637], ["N", 0.8333, 0.5, 0.3637], ["N", 0.0, 0.8333, 0.3637], ["N", 1.0, 0.3333, 0.3637], ["H", 0.3333, 1.0, 0.3419], ["H", 0.1667, 0.1667, 0.3419], ["H", 0.3333, 0.5, 0.3419], ["H", 0.5, 0.8333, 0.3419], ["H", 0.6667, 0.6667, 0.3419], ["H", 0.6667, 0.1667, 0.3419], ["H", 0.8333, 0.5, 0.3419], ["H", 0.0, 0.8333, 0.3419], ["H", 1.0, 0.3333, 0.3419], ["Ga", 0.0059, 0.5028, 0.9989], ["Ga", 0.1711, 0.8378, 0.9987], ["Ga", 0.0097, 0.0043, 0.9977], ["Ga", 0.1724, 0.3369, 0.0008], ["Ga", 0.3384, 0.6689, 0.0001], ["Ga", 0.3355, 0.1694, 1.0], ["Ga", 0.504, 0.5038, 0.0005], ["Ga", 0.6717, 0.8364, 0.007], ["Ga", 0.5078, 0.0051, 0.0008], ["Ga", 0.6761, 0.3357, 0.0007], ["Ga", 0.843, 0.6706, 0.9983], ["Ga", 0.838, 0.1712, 0.9992], ["N", 0.1707, 0.6705, 0.0129], ["N", 0.3373, 0.0029, 0.0132], ["N", 0.171, 0.1701, 0.014], ["N", 0.3406, 0.5057, 0.0146], ["N", 0.504, 0.8347, 0.0147], ["N", 0.5057, 0.335, 0.0132], ["N", 0.6752, 0.6701, 0.0133], ["N", 0.8408, 0.004, 0.0124], ["N", 0.672, 0.1691, 0.0145], ["N", 0.8402, 0.5037, 0.0134], ["N", 0.006, 0.8378, 0.0133], ["N", 0.0043, 0.337, 0.0138], ["Ga", 0.1665, 0.6671, 0.0549], ["Ga", 0.3331, 0.0002, 0.055], ["Ga", 0.1673, 0.1671, 0.0553], ["Ga", 0.3341, 0.5007, 0.0557], ["Ga", 0.4987, 0.8331, 0.0564], ["Ga", 0.5005, 0.3328, 0.0551], ["Ga", 0.668, 0.6653, 0.0559], ["Ga", 0.8369, 0.0029, 0.0555], ["Ga", 0.6675, 0.1672, 0.0557], ["Ga", 0.8348, 0.5006, 0.0551], ["Ga", 0.0011, 0.8341, 0.0548], ["Ga", 0.0007, 0.3345, 0.0552], ["N", 0.0, 0.5, 0.0691], ["N", 0.1667, 0.8333, 0.0691], ["N", 0.0, 0.0, 0.0691], ["N", 0.1667, 0.3333, 0.0691], ["N", 0.3333, 0.6667, 0.0691], ["N", 0.3333, 0.1667, 0.0691], ["N", 0.5, 0.5, 0.0691], ["N", 0.6667, 0.8333, 0.0691], ["N", 0.5, 0.0, 0.0691], ["N", 0.6667, 0.3333, 0.0691], ["N", 0.8333, 0.6667, 0.0691], ["N", 0.8333, 0.1667, 0.0691], ["Ga", 0.0, 0.5, 0.1109], ["Ga", 0.1667, 0.8333, 0.1109], ["Ga", 0.0, 0.0, 0.1109], ["Ga", 0.1667, 0.3333, 0.1109], ["Ga", 0.3333, 0.6667, 0.1109], ["Ga", 0.3333, 0.1667, 0.1109], ["Ga", 0.5, 0.5, 0.1109], ["Ga", 0.6667, 0.8333, 0.1109], ["Ga", 0.5, 0.0, 0.1109], ["Ga", 0.6667, 0.3333, 0.1109], ["Ga", 0.8333, 0.6667, 0.1109], ["Ga", 0.8333, 0.1667, 0.1109], ["N", 0.1667, 0.6667, 0.1246], ["N", 0.3333, 1.0, 0.1246], ["N", 0.1667, 0.1667, 0.1246], ["N", 0.3333, 0.5, 0.1246], ["N", 0.5, 0.8333, 0.1246], ["N", 0.5, 0.3333, 0.1246], ["N", 0.6667, 0.6667, 0.1246], ["N", 0.8333, 1.0, 0.1246], ["N", 0.6667, 0.1667, 0.1246], ["N", 0.8333, 0.5, 0.1246], ["N", 0.0, 0.8333, 0.1246], ["N", 1.0, 0.3333, 0.1246], ["Ga", 0.1667, 0.6667, 0.1664], ["Ga", 0.3333, 1.0, 0.1664], ["Ga", 0.1667, 0.1667, 0.1664], ["Ga", 0.3333, 0.5, 0.1664], ["Ga", 0.5, 0.8333, 0.1664], ["Ga", 0.5, 0.3333, 0.1664], ["Ga", 0.6667, 0.6667, 0.1664], ["Ga", 0.8333, 1.0, 0.1664], ["Ga", 0.6667, 0.1667, 0.1664], ["Ga", 0.8333, 0.5, 0.1664], ["Ga", 0.0, 0.8333, 0.1664], ["Ga", 1.0, 0.3333, 0.1664], ["N", 0.0, 0.5, 0.1801], ["N", 0.1667, 0.8333, 0.1801], ["N", 0.0, 0.0, 0.1801], ["N", 0.1667, 0.3333, 0.1801], ["N", 0.3333, 0.6667, 0.1801], ["N", 0.3333, 0.1667, 0.1801], ["N", 0.5, 0.5, 0.1801], ["N", 0.6667, 0.8333, 0.1801], ["N", 0.5, 0.0, 0.1801], ["N", 0.6667, 0.3333, 0.1801], ["N", 0.8333, 0.6667, 0.1801], ["N", 0.8333, 0.1667, 0.1801], ["Ga", 0.0, 0.5, 0.2219], ["Ga", 0.1667, 0.8333, 0.2219], ["Ga", 0.0, 0.0, 0.2219], ["Ga", 0.1667, 0.3333, 0.2219], ["Ga", 0.3333, 0.6667, 0.2219], ["Ga", 0.3333, 0.1667, 0.2219], ["Ga", 0.5, 0.5, 0.2219], ["Ga", 0.6667, 0.8333, 0.2219], ["Ga", 0.5, 0.0, 0.2219], ["Ga", 0.6667, 0.3333, 0.2219], ["Ga", 0.8333, 0.6667, 0.2219], ["Ga", 0.8333, 0.1667, 0.2219], ["N", 0.1667, 0.6667, 0.2355], ["N", 0.3333, 1.0, 0.2355], ["N", 0.1667, 0.1667, 0.2355], ["N", 0.3333, 0.5, 0.2355], ["N", 0.5, 0.8333, 0.2355], ["N", 0.5, 0.3333, 0.2355], ["N", 0.6667, 0.6667, 0.2355], ["N", 0.8333, 1.0, 0.2355], ["N", 0.6667, 0.1667, 0.2355], ["N", 0.8333, 0.5, 0.2355], ["N", 0.0, 0.8333, 0.2355], ["N", 1.0, 0.3333, 0.2355], ["H", 0.3333, 1.0, 0.2573], ["H", 0.1667, 0.1667, 0.2573], ["H", 0.3333, 0.5, 0.2573], ["H", 0.5, 0.8333, 0.2573], ["H", 0.6667, 0.6667, 0.2573], ["H", 0.6667, 0.1667, 0.2573], ["H", 0.8333, 0.5, 0.2573], ["H", 0.0, 0.8333, 0.2573], ["H", 1.0, 0.3333, 0.2573], ["O", 0.1856, 0.8645, 0.6376], ["Sc", 0.296, 0.7599, 0.7191], ["O", 0.5077, 0.0834, 0.8005], ["O", 0.0577, 0.8551, 0.9091], ["O", 0.9372, 0.6823, 0.8039], ["O", 0.4527, 0.6732, 0.8599], ["O", 0.186, 0.6108, 0.748], ["O", 0.8619, 0.4237, 0.6913], ["O", 0.0374, 0.8798, 0.6915], ["O", 0.6799, 0.1409, 0.692], ["O", 0.4611, 0.7915, 0.6857], ["O", 0.3684, 0.9307, 0.8584], ["O", 0.7905, 0.6355, 0.6902], ["Hf", 0.3654, 0.8613, 0.9378], ["O", 0.7107, 0.0813, 0.8554], ["Sc", 0.4765, 0.5149, 0.8792], ["O", 0.2124, 0.1536, 0.6979], ["O", 0.6452, 0.801, 0.6405], ["Hf", 0.2349, 0.2899, 0.8197], ["O", 0.4364, 0.4758, 0.6865], ["O", 0.3466, 0.1828, 0.9594], ["Sc", 0.0488, 0.8868, 0.8665], ["O", 0.1938, 0.3683, 0.9632], ["O", 0.3348, 0.6803, 0.9605], ["Sc", 0.1786, 0.0247, 0.6618], ["Sc", 0.0233, 0.6232, 0.7677], ["Hf", 0.6603, 0.977, 0.6685], ["O", 0.379, 0.034, 0.9143], ["O", 0.8744, 0.6866, 0.6385], ["O", 0.5238, 0.5035, 0.9619], ["O", 0.8702, 0.9378, 0.7997], ["Hf", 0.0495, 0.5599, 0.8363], ["Hf", 0.536, 0.0569, 0.8862], ["O", 0.7307, 0.9617, 0.7526], ["Hf", 0.3728, 0.3264, 0.7181], ["O", 0.1574, 0.6806, 0.6863], ["O", 0.8604, 0.4972, 0.745], ["Sc", 0.9597, 0.6136, 0.6708], ["O", 0.5438, 0.4208, 0.7455], ["Hf", 0.9197, 0.1091, 0.7665], ["O", 0.0255, 0.3477, 0.9138], ["Sc", 0.7079, 0.2277, 0.8243], ["O", 0.2682, 0.398, 0.7391], ["Hf", 0.5228, 0.3482, 0.9442], ["O", 0.6215, 0.6344, 0.8066], ["O", 0.0371, 0.0205, 0.7541], ["Sc", 0.0342, 0.8911, 0.79], ["Hf", 0.1825, 0.041, 0.9313], ["O", 0.1867, 0.8459, 0.9579], ["Sc", 0.8158, 0.3128, 0.7268], ["O", 0.543, 0.3985, 0.9039], ["Sc", 0.5129, 0.2628, 0.772], ["O", 0.0698, 0.7197, 0.8594], ["O", 0.3648, 0.2274, 0.8055], ["Sc", 0.7346, 0.5625, 0.7288], ["O", 0.8652, 0.5092, 0.9104], ["O", 0.326, 0.6478, 0.638], ["O", 0.3537, 0.142, 0.7415], ["O", 0.3155, 0.482, 0.9063], ["Hf", 0.1992, 0.502, 0.9367], ["O", 0.794, 0.722, 0.7541], ["O", 0.1608, 0.1428, 0.8994], ["O", 0.6499, 0.3307, 0.6369], ["Sc", 0.3101, 0.8188, 0.6596], ["Hf", 0.0062, 0.6796, 0.9322], ["O", 0.9651, 0.2842, 0.745], ["Hf", 0.3021, 0.7198, 0.8725], ["O", 0.444, 0.9251, 0.7388], ["O", 0.5135, 0.9832, 0.9629], ["O", 0.6928, 0.2325, 0.9045], ["O", 0.7975, 0.1347, 0.6401], ["O", 0.7738, 0.9195, 0.6884], ["Hf", 0.7006, 0.7926, 0.778], ["O", 0.7979, 0.1325, 0.8006], ["O", 0.3254, 0.3666, 0.8569], ["Sc", 0.4906, 0.102, 0.7136], ["O", 0.2665, 0.7008, 0.8274], ["Hf", 0.1572, 0.4311, 0.7666], ["O", 0.1998, 0.6835, 0.9131], ["O", 0.335, 0.1863, 0.6382], ["O", 0.6864, 0.3418, 0.9604], ["O", 0.8793, 0.6788, 0.9604], ["Sc", 0.499, 0.3503, 0.657], ["Hf", 0.8517, 0.3263, 0.9339], ["Sc", 0.7889, 0.301, 0.6582], ["O", 0.6663, 0.3717, 0.8007], ["O", 0.5138, 0.2795, 0.6944], ["Hf", 0.4722, 0.638, 0.6611], ["O", 0.633, 0.1965, 0.7485], ["Hf", 0.1545, 0.986, 0.7257], ["O", 0.4722, 0.8609, 0.9013], ["Sc", 0.8576, 0.8223, 0.6688], ["O", 0.8329, 0.4255, 0.844], ["O", 0.0893, 0.2396, 0.7892], ["Sc", 0.5782, 0.9962, 0.7695], ["Sc", 0.42, 0.6632, 0.8176], ["O", 0.5435, 0.2027, 0.8545], ["O", 0.0381, 0.4897, 0.795], ["O", 0.6653, 0.539, 0.8586], ["Sc", 0.1479, 0.3113, 0.8848], ["O", 0.159, 0.9827, 0.826], ["O", 0.0069, 0.9913, 0.6404], ["Sc", 0.7114, 0.4091, 0.8818], ["O", 0.143, 0.5033, 0.8641], ["O", 0.3007, 0.4744, 0.8001], ["Hf", 0.8582, 0.0457, 0.8383], ["O", 0.5001, 0.5096, 0.634], ["O", 0.8837, 0.9016, 0.8571], ["Hf", 0.7377, 0.5522, 0.8197], ["O", 0.1229, 0.8356, 0.7576], ["O", 0.0473, 0.0186, 0.96], ["O", 0.0484, 0.2044, 0.8458], ["O", 0.8363, 0.1903, 0.9612], ["O", 0.5287, 0.8088, 0.7885], ["O", 0.3094, 0.9541, 0.6946], ["Hf", 0.3748, 0.0709, 0.8297], ["O", 0.0153, 0.5092, 0.9577], ["O", 0.4973, 0.9649, 0.6398], ["O", 0.9563, 0.4719, 0.6392]]}, "structure_after_r2scan": {"lattice_angstrom": [[9.567, 5.524, 0.0], [-9.567, 5.524, 0.0], [0.0, 0.0, 46.824]], "sites_fractional": [["Ga", 0.0005, 0.4988, 0.6001], ["Ga", 0.1673, 0.83, 0.5997], ["Ga", 0.0004, 0.9932, 0.601], ["Ga", 0.1676, 0.3301, 0.5924], ["Ga", 0.3384, 0.6637, 0.6003], ["Ga", 0.3367, 0.1664, 0.5993], ["Ga", 0.5057, 0.5007, 0.5965], ["Ga", 0.668, 0.8286, 0.6008], ["Ga", 0.5051, 0.9971, 0.6006], ["Ga", 0.667, 0.3324, 0.5981], ["Ga", 0.8411, 0.6653, 0.6019], ["Ga", 0.8311, 0.1594, 0.6009], ["N", 0.1702, 0.6628, 0.5864], ["N", 0.3373, 0.9988, 0.5866], ["N", 0.1666, 0.1622, 0.5857], ["N", 0.3348, 0.4974, 0.5848], ["N", 0.5035, 0.8297, 0.5856], ["N", 0.5005, 0.3312, 0.5845], ["N", 0.6749, 0.6677, 0.5858], ["N", 0.8349, 0.9965, 0.5868], ["N", 0.6687, 0.1649, 0.5858], ["N", 0.835, 0.4985, 0.5855], ["N", 0.0035, 0.8312, 0.5853], ["N", 0.9986, 0.3288, 0.5864], ["Ga", 0.1673, 0.6665, 0.5445], ["Ga", 0.3341, 0.9993, 0.5446], ["Ga", 0.1663, 0.1638, 0.5434], ["Ga", 0.3348, 0.5018, 0.5429], ["Ga", 0.501, 0.8333, 0.5443], ["Ga", 0.5002, 0.3327, 0.5433], ["Ga", 0.6697, 0.6685, 0.5442], ["Ga", 0.8333, 0.9992, 0.5448], ["Ga", 0.6664, 0.166, 0.5442], ["Ga", 0.8334, 0.5009, 0.5442], ["Ga", 0.0001, 0.8324, 0.5443], ["Ga", 0.9975, 0.3328, 0.5437], ["N", 0.0, 0.5, 0.5301], ["N", 0.1667, 0.8333, 0.5301], ["N", 0.0, 0.0, 0.5301], ["N", 0.1667, 0.3333, 0.5301], ["N", 0.3333, 0.6667, 0.5301], ["N", 0.3333, 0.1667, 0.5301], ["N", 0.5, 0.5, 0.5301], ["N", 0.6667, 0.8333, 0.5301], ["N", 0.5, 0.0, 0.5301], ["N", 0.6667, 0.3333, 0.5301], ["N", 0.8333, 0.6667, 0.5301], ["N", 0.8333, 0.1667, 0.5301], ["Ga", 0.0, 0.5, 0.4883], ["Ga", 0.1667, 0.8333, 0.4883], ["Ga", 0.0, 0.0, 0.4883], ["Ga", 0.1667, 0.3333, 0.4883], ["Ga", 0.3333, 0.6667, 0.4883], ["Ga", 0.3333, 0.1667, 0.4883], ["Ga", 0.5, 0.5, 0.4883], ["Ga", 0.6667, 0.8333, 0.4883], ["Ga", 0.5, 0.0, 0.4883], ["Ga", 0.6667, 0.3333, 0.4883], ["Ga", 0.8333, 0.6667, 0.4883], ["Ga", 0.8333, 0.1667, 0.4883], ["N", 0.1667, 0.6667, 0.4746], ["N", 0.3333, 1.0, 0.4746], ["N", 0.1667, 0.1667, 0.4746], ["N", 0.3333, 0.5, 0.4746], ["N", 0.5, 0.8333, 0.4746], ["N", 0.5, 0.3333, 0.4746], ["N", 0.6667, 0.6667, 0.4746], ["N", 0.8333, 1.0, 0.4746], ["N", 0.6667, 0.1667, 0.4746], ["N", 0.8333, 0.5, 0.4746], ["N", 0.0, 0.8333, 0.4746], ["N", 1.0, 0.3333, 0.4746], ["Ga", 0.1667, 0.6667, 0.4328], ["Ga", 0.3333, 1.0, 0.4328], ["Ga", 0.1667, 0.1667, 0.4328], ["Ga", 0.3333, 0.5, 0.4328], ["Ga", 0.5, 0.8333, 0.4328], ["Ga", 0.5, 0.3333, 0.4328], ["Ga", 0.6667, 0.6667, 0.4328], ["Ga", 0.8333, 1.0, 0.4328], ["Ga", 0.6667, 0.1667, 0.4328], ["Ga", 0.8333, 0.5, 0.4328], ["Ga", 0.0, 0.8333, 0.4328], ["Ga", 1.0, 0.3333, 0.4328], ["N", 0.0, 0.5, 0.4191], ["N", 0.1667, 0.8333, 0.4191], ["N", 0.0, 0.0, 0.4191], ["N", 0.1667, 0.3333, 0.4191], ["N", 0.3333, 0.6667, 0.4191], ["N", 0.3333, 0.1667, 0.4191], ["N", 0.5, 0.5, 0.4191], ["N", 0.6667, 0.8333, 0.4191], ["N", 0.5, 0.0, 0.4191], ["N", 0.6667, 0.3333, 0.4191], ["N", 0.8333, 0.6667, 0.4191], ["N", 0.8333, 0.1667, 0.4191], ["Ga", 0.0, 0.5, 0.3773], ["Ga", 0.1667, 0.8333, 0.3773], ["Ga", 0.0, 0.0, 0.3773], ["Ga", 0.1667, 0.3333, 0.3773], ["Ga", 0.3333, 0.6667, 0.3773], ["Ga", 0.3333, 0.1667, 0.3773], ["Ga", 0.5, 0.5, 0.3773], ["Ga", 0.6667, 0.8333, 0.3773], ["Ga", 0.5, 0.0, 0.3773], ["Ga", 0.6667, 0.3333, 0.3773], ["Ga", 0.8333, 0.6667, 0.3773], ["Ga", 0.8333, 0.1667, 0.3773], ["N", 0.1667, 0.6667, 0.3637], ["N", 0.3333, 1.0, 0.3637], ["N", 0.1667, 0.1667, 0.3637], ["N", 0.3333, 0.5, 0.3637], ["N", 0.5, 0.8333, 0.3637], ["N", 0.5, 0.3333, 0.3637], ["N", 0.6667, 0.6667, 0.3637], ["N", 0.8333, 1.0, 0.3637], ["N", 0.6667, 0.1667, 0.3637], ["N", 0.8333, 0.5, 0.3637], ["N", 0.0, 0.8333, 0.3637], ["N", 1.0, 0.3333, 0.3637], ["H", 0.3333, 1.0, 0.3419], ["H", 0.1667, 0.1667, 0.3419], ["H", 0.3333, 0.5, 0.3419], ["H", 0.5, 0.8333, 0.3419], ["H", 0.6667, 0.6667, 0.3419], ["H", 0.6667, 0.1667, 0.3419], ["H", 0.8333, 0.5, 0.3419], ["H", 0.0, 0.8333, 0.3419], ["H", 1.0, 0.3333, 0.3419], ["Ga", 0.0011, 0.501, 0.9988], ["Ga", 0.1664, 0.8354, 0.9985], ["Ga", 0.0062, 0.0024, 0.9977], ["Ga", 0.1697, 0.3362, 0.0003], ["Ga", 0.3342, 0.6673, 0.9998], ["Ga", 0.3313, 0.1668, 0.9998], ["Ga", 0.5006, 0.5014, 0.0002], ["Ga", 0.669, 0.8353, 0.0065], ["Ga", 0.5035, 0.0032, 0.0005], ["Ga", 0.6712, 0.3339, 0.0007], ["Ga", 0.8391, 0.6692, 0.9984], ["Ga", 0.8346, 0.1701, 0.9991], ["N", 0.1668, 0.6686, 0.0129], ["N", 0.3331, 0.0007, 0.0131], ["N", 0.168, 0.1693, 0.0138], ["N", 0.3377, 0.5047, 0.0143], ["N", 0.501, 0.8332, 0.0143], ["N", 0.5016, 0.3329, 0.0134], ["N", 0.6712, 0.6683, 0.0132], ["N", 0.838, 0.0031, 0.0124], ["N", 0.6681, 0.1673, 0.0145], ["N", 0.8362, 0.5018, 0.0134], ["N", 0.0025, 0.836, 0.0134], ["N", 0.0016, 0.336, 0.0135], ["Ga", 0.1659, 0.6669, 0.0547], ["Ga", 0.3325, 0.9999, 0.0549], ["Ga", 0.167, 0.1672, 0.0551], ["Ga", 0.3337, 0.5006, 0.0554], ["Ga", 0.4983, 0.833, 0.0562], ["Ga", 0.4999, 0.3325, 0.0551], ["Ga", 0.6676, 0.6651, 0.0557], ["Ga", 0.8365, 0.0027, 0.0554], ["Ga", 0.6669, 0.167, 0.0555], ["Ga", 0.8343, 0.5004, 0.055], ["Ga", 0.0008, 0.8339, 0.0548], ["Ga", 0.0004, 0.3344, 0.055], ["N", 0.0, 0.5, 0.0691], ["N", 0.1667, 0.8333, 0.0691], ["N", 0.0, 0.0, 0.0691], ["N", 0.1667, 0.3333, 0.0691], ["N", 0.3333, 0.6667, 0.0691], ["N", 0.3333, 0.1667, 0.0691], ["N", 0.5, 0.5, 0.0691], ["N", 0.6667, 0.8333, 0.0691], ["N", 0.5, 0.0, 0.0691], ["N", 0.6667, 0.3333, 0.0691], ["N", 0.8333, 0.6667, 0.0691], ["N", 0.8333, 0.1667, 0.0691], ["Ga", 0.0, 0.5, 0.1109], ["Ga", 0.1667, 0.8333, 0.1109], ["Ga", 0.0, 0.0, 0.1109], ["Ga", 0.1667, 0.3333, 0.1109], ["Ga", 0.3333, 0.6667, 0.1109], ["Ga", 0.3333, 0.1667, 0.1109], ["Ga", 0.5, 0.5, 0.1109], ["Ga", 0.6667, 0.8333, 0.1109], ["Ga", 0.5, 0.0, 0.1109], ["Ga", 0.6667, 0.3333, 0.1109], ["Ga", 0.8333, 0.6667, 0.1109], ["Ga", 0.8333, 0.1667, 0.1109], ["N", 0.1667, 0.6667, 0.1246], ["N", 0.3333, 1.0, 0.1246], ["N", 0.1667, 0.1667, 0.1246], ["N", 0.3333, 0.5, 0.1246], ["N", 0.5, 0.8333, 0.1246], ["N", 0.5, 0.3333, 0.1246], ["N", 0.6667, 0.6667, 0.1246], ["N", 0.8333, 1.0, 0.1246], ["N", 0.6667, 0.1667, 0.1246], ["N", 0.8333, 0.5, 0.1246], ["N", 0.0, 0.8333, 0.1246], ["N", 1.0, 0.3333, 0.1246], ["Ga", 0.1667, 0.6667, 0.1664], ["Ga", 0.3333, 1.0, 0.1664], ["Ga", 0.1667, 0.1667, 0.1664], ["Ga", 0.3333, 0.5, 0.1664], ["Ga", 0.5, 0.8333, 0.1664], ["Ga", 0.5, 0.3333, 0.1664], ["Ga", 0.6667, 0.6667, 0.1664], ["Ga", 0.8333, 1.0, 0.1664], ["Ga", 0.6667, 0.1667, 0.1664], ["Ga", 0.8333, 0.5, 0.1664], ["Ga", 0.0, 0.8333, 0.1664], ["Ga", 1.0, 0.3333, 0.1664], ["N", 0.0, 0.5, 0.1801], ["N", 0.1667, 0.8333, 0.1801], ["N", 0.0, 0.0, 0.1801], ["N", 0.1667, 0.3333, 0.1801], ["N", 0.3333, 0.6667, 0.1801], ["N", 0.3333, 0.1667, 0.1801], ["N", 0.5, 0.5, 0.1801], ["N", 0.6667, 0.8333, 0.1801], ["N", 0.5, 0.0, 0.1801], ["N", 0.6667, 0.3333, 0.1801], ["N", 0.8333, 0.6667, 0.1801], ["N", 0.8333, 0.1667, 0.1801], ["Ga", 0.0, 0.5, 0.2219], ["Ga", 0.1667, 0.8333, 0.2219], ["Ga", 0.0, 0.0, 0.2219], ["Ga", 0.1667, 0.3333, 0.2219], ["Ga", 0.3333, 0.6667, 0.2219], ["Ga", 0.3333, 0.1667, 0.2219], ["Ga", 0.5, 0.5, 0.2219], ["Ga", 0.6667, 0.8333, 0.2219], ["Ga", 0.5, 0.0, 0.2219], ["Ga", 0.6667, 0.3333, 0.2219], ["Ga", 0.8333, 0.6667, 0.2219], ["Ga", 0.8333, 0.1667, 0.2219], ["N", 0.1667, 0.6667, 0.2355], ["N", 0.3333, 1.0, 0.2355], ["N", 0.1667, 0.1667, 0.2355], ["N", 0.3333, 0.5, 0.2355], ["N", 0.5, 0.8333, 0.2355], ["N", 0.5, 0.3333, 0.2355], ["N", 0.6667, 0.6667, 0.2355], ["N", 0.8333, 1.0, 0.2355], ["N", 0.6667, 0.1667, 0.2355], ["N", 0.8333, 0.5, 0.2355], ["N", 0.0, 0.8333, 0.2355], ["N", 1.0, 0.3333, 0.2355], ["H", 0.3333, 1.0, 0.2573], ["H", 0.1667, 0.1667, 0.2573], ["H", 0.3333, 0.5, 0.2573], ["H", 0.5, 0.8333, 0.2573], ["H", 0.6667, 0.6667, 0.2573], ["H", 0.6667, 0.1667, 0.2573], ["H", 0.8333, 0.5, 0.2573], ["H", 0.0, 0.8333, 0.2573], ["H", 1.0, 0.3333, 0.2573], ["O", 0.176, 0.826, 0.639], ["Sc", 0.3087, 0.7207, 0.7204], ["O", 0.4699, 0.0646, 0.8002], ["O", 0.0398, 0.8487, 0.907], ["O", 0.884, 0.6867, 0.7952], ["O", 0.446, 0.6627, 0.8573], ["O", 0.1559, 0.6037, 0.7484], ["O", 0.8663, 0.4543, 0.69], ["O", 0.0279, 0.8473, 0.6912], ["O", 0.6833, 0.1575, 0.6918], ["O", 0.4901, 0.8001, 0.6868], ["O", 0.3376, 0.9136, 0.8589], ["O", 0.695, 0.637, 0.6843], ["Hf", 0.3503, 0.8556, 0.9374], ["O", 0.6756, 0.0639, 0.8546], ["Sc", 0.4576, 0.5015, 0.8777], ["O", 0.1885, 0.1362, 0.6964], ["O", 0.6745, 0.8194, 0.6411], ["Hf", 0.2011, 0.2769, 0.8191], ["O", 0.4094, 0.4632, 0.6877], ["O", 0.3363, 0.1759, 0.9595], ["Sc", 0.9988, 0.8576, 0.8643], ["O", 0.1874, 0.3691, 0.9626], ["O", 0.3211, 0.6758, 0.9604], ["Sc", 0.1858, 0.0135, 0.6617], ["Sc", 0.9846, 0.6211, 0.7645], ["Hf", 0.6794, 0.9928, 0.669], ["O", 0.3593, 0.0256, 0.9144], ["O", 0.8755, 0.6786, 0.6403], ["O", 0.5135, 0.4934, 0.9617], ["O", 0.8366, 0.9298, 0.7975], ["Hf", 0.0167, 0.5404, 0.8363], ["Hf", 0.5119, 0.0433, 0.8847], ["O", 0.6942, 0.9565, 0.7516], ["Hf", 0.3336, 0.314, 0.7181], ["O", 0.1895, 0.689, 0.6881], ["O", 0.8133, 0.4996, 0.7424], ["Sc", 0.0037, 0.6387, 0.6669], ["O", 0.4926, 0.4036, 0.7475], ["Hf", 0.8819, 0.1022, 0.7653], ["O", 0.0079, 0.3409, 0.9147], ["Sc", 0.6721, 0.2144, 0.8231], ["O", 0.2276, 0.3891, 0.7377], ["Hf", 0.5106, 0.3387, 0.9435], ["O", 0.5906, 0.6283, 0.8059], ["O", 0.0003, 0.0128, 0.752], ["Sc", 0.0062, 0.8939, 0.7901], ["Hf", 0.1694, 0.0362, 0.9301], ["O", 0.1715, 0.838, 0.9578], ["Sc", 0.7874, 0.321, 0.7249], ["O", 0.523, 0.3905, 0.9034], ["Sc", 0.4776, 0.2506, 0.7719], ["O", 0.9636, 0.6753, 0.8509], ["O", 0.3241, 0.2057, 0.8052], ["Sc", 0.6662, 0.533, 0.7214], ["O", 0.8465, 0.502, 0.9103], ["O", 0.3633, 0.6621, 0.6391], ["O", 0.3209, 0.1252, 0.74], ["O", 0.2992, 0.5083, 0.9025], ["Hf", 0.1805, 0.4988, 0.9368], ["O", 0.6982, 0.6939, 0.7441], ["O", 0.154, 0.158, 0.9024], ["O", 0.6531, 0.3312, 0.6376], ["Sc", 0.34, 0.8263, 0.6599], ["Hf", 0.9906, 0.6751, 0.9315], ["O", 0.9271, 0.2837, 0.7458], ["Hf", 0.2914, 0.6852, 0.8745], ["O", 0.4069, 0.913, 0.7351], ["O", 0.4975, 0.979, 0.9626], ["O", 0.6693, 0.2221, 0.9045], ["O", 0.8116, 0.1515, 0.6404], ["O", 0.8131, 0.9599, 0.6877], ["Hf", 0.6626, 0.7798, 0.7749], ["O", 0.7663, 0.1235, 0.8002], ["O", 0.2966, 0.3579, 0.856], ["Sc", 0.4733, 0.1029, 0.7116], ["O", 0.2383, 0.6805, 0.8312], ["Hf", 0.1186, 0.4219, 0.7666], ["O", 0.1786, 0.6773, 0.9132], ["O", 0.3364, 0.1834, 0.6386], ["O", 0.6757, 0.3373, 0.9606], ["O", 0.8671, 0.6751, 0.9604], ["Sc", 0.5001, 0.3472, 0.6581], ["Hf", 0.8318, 0.3181, 0.9336], ["Sc", 0.8052, 0.3204, 0.6582], ["O", 0.6324, 0.3637, 0.8013], ["O", 0.5228, 0.3046, 0.6986], ["Hf", 0.5128, 0.6429, 0.665], ["O", 0.6035, 0.1871, 0.7485], ["Hf", 0.1193, 0.9741, 0.7262], ["O", 0.4545, 0.8502, 0.9013], ["Sc", 0.8531, 0.8256, 0.6672], ["O", 0.8057, 0.3919, 0.8445], ["O", 0.0525, 0.2264, 0.7889], ["Sc", 0.5379, 0.9844, 0.7671], ["Sc", 0.3936, 0.6499, 0.8157], ["O", 0.51, 0.1871, 0.8541], ["O", 0.0031, 0.4923, 0.7942], ["O", 0.6399, 0.5246, 0.8576], ["Sc", 0.1214, 0.3059, 0.8839], ["O", 0.1234, 0.9644, 0.8278], ["O", 0.0127, 0.981, 0.6395], ["Sc", 0.694, 0.3998, 0.8809], ["O", 0.1082, 0.486, 0.8656], ["O", 0.263, 0.4612, 0.7997], ["Hf", 0.8261, 0.036, 0.8366], ["O", 0.5095, 0.5073, 0.6352], ["O", 0.8444, 0.8896, 0.8558], ["Hf", 0.7101, 0.5506, 0.8182], ["O", 0.0928, 0.8355, 0.7587], ["O", 0.0377, 0.0115, 0.9599], ["O", 0.0184, 0.1911, 0.8462], ["O", 0.824, 0.1871, 0.9613], ["O", 0.4843, 0.786, 0.7837], ["O", 0.3345, 0.9862, 0.6831], ["Hf", 0.341, 0.0519, 0.8305], ["O", 0.0017, 0.5049, 0.9576], ["O", 0.5166, 0.9727, 0.639], ["O", 0.979, 0.4829, 0.6388]]}, "definitions": "The barrier for holes is the channel's valence edge less the insulator's, and that for electrons is the insulator's conduction edge less the channel's. By our own rule, the glass's valence edge passes over one filled level for every 20 anions, which in oxides usually puts it 0.2 to 0.7 eV under the highest, and with nitrogen can put it further. Its conduction edge passes over up to as many empty levels that are spread over fewer than ten atoms.", "run_times": ["r²SCAN and HSE06 on the channel's crystal (4 atoms): 11 s on 16 vCPUs (Intel Xeon).", "melt, quench and vibrations of the glass with PET-MAD, 6 runs (99 atoms): 1,914 to 2,050 s each on 4 vCPUs (AMD EPYC).", "r²SCAN relaxation of the glass in the DFT code, 6 runs (99 atoms): 105 to 473 s each on 16 vCPUs (AMD EPYC, Intel Xeon).", "levels of the glass in the DFT code, once with HSE06 and twice with dielectric-dependent PBE0, 6 runs (99 atoms): 345 to 867 s each on 16 vCPUs (AMD EPYC, Intel Xeon).", "melt and quench of the insulator on the channel with PET-MAD, 10 runs (287 atoms): 755 to 1,766 s each on 16 vCPUs (AMD EPYC, Intel Xeon).", "r²SCAN relaxation of the stack in the DFT code, 10 runs (377 atoms): 460 to 949 s each on 16 vCPUs (AMD EPYC, Intel Xeon)."]}